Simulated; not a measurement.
{"formula": "NiSnO3", "space_group": "R3c", "property": "refractive index and optical absorption", "method": {"name": "r²SCAN+U by independent particles, moved to HSE06's gap, without excitons, local fields, phonons or spin–orbit coupling", "program": "dft", "known_error": "We have no test on magnets, and in our tests on 54 other crystals with direct gaps over 1.2 eV, it missed the refractive index measured below the gap by 3% on average."}, "notes": ["In a magnet one shift for all transitions is crude, and those within an ion's own shell, which colour many such crystals, are missing.", "The onsets share the error of HSE06's gap. In our tests on 44 magnetic insulators of 3d metals, HSE06 missed the measured gap, mostly an edge of absorption, by 0.7 eV on average, and was usually too wide.", "The remaining notes are on the crystal's structure and ground state.", "In our tests on oxides of divalent Mn or Ni, the gap in r²SCAN with a U was mostly too narrow, by up to 1.8 eV.", "r²SCAN+U can choose the wrong magnetic order, or give one to a crystal that really has none."], "caution": "The crystal's structure or ground state is in some doubt; see the notes after the results.", "values": {"refractive_index_at_long_wavelengths": 2.03, "electronic_permittivity": 4.14, "refractive_index_at_589_nm": 2.09, "refractive_index_at_589_nm_by_polarisation": {"across c": 2.1, "along c": 2.07}, "birefringence_at_long_wavelengths": 0.027, "birefringence_at_589_nm": 0.029, "abbe_number": 26, "onset_of_direct_absorption_at_1_per_μm_eV": 3.61, "onset_above_band_gap_eV": 0.66, "onset_of_direct_absorption_at_10_per_μm_eV": 4.66, "direct_absorption_at_589_nm_per_μm": 0, "efficiency_of_an_ideal_solar_cell_0.5_μm_thick_by_direct_absorption_percent": 1.7}, "structure": {"cell": {"a": 5.221, "c": 14.013}, "sites": [["Ni", "6a", 0, 0, 0], ["Sn", "6a", 0, 0, 0.2048], ["O", "18b", 0.0332, 0.3647, 0.2691]], "relaxed_in": "r²SCAN+U (U = 2.4 eV on Ni)", "starting_structure": "a calculated one from the Alexandria database"}, "ground_state": {"method": "r²SCAN+U", "program": "dft", "energy_above_hull_meV_per_atom": 22, "magnetic_order": "antiferromagnetic"}, "notes_on_the_results": {"notes": ["Every transition is moved up by 0.90 eV, which makes the least direct gap 3.03 eV, as in HSE06. The band gap in HSE06 is 2.94 eV, and without phonons nothing is absorbed between the two.", "The transition across r²SCAN+U's least direct gap, at Γ, is weak: its Kane energy 2|p|²/m is 0.25 eV, as a mean over polarisations (0.38 across c and 0.00 along c). That is summed over the 2 transitions within about 0.03 eV of the lowest. The first transition at that point whose mean Kane energy is 1 eV or more lies 0.74 eV higher.", "Direct absorption that is under 1 per μm, but can still matter in a thick piece, begins at the least direct gap of 3.03 eV.", "The polarisations' onsets lie close together: their spread, from where one reaches 1 per μm to where all do, is 0.06 eV.", "Up to 10 eV, the mean ε₂, smoothed, has peaks of 3.0 at 5.4 eV, 4.5 at 6.9 eV and 3.2 at 9.4 eV.", "Sunlight (AM1.5G) offers 2.2 mA/cm² above the band gap of 2.94 eV, of which a film 500 nm thick on a mirror, with no reflection at its front, absorbs 0.7. With only the radiative loss of a perfect absorber with that gap, a film's efficiency would be 1.7%.", "The remaining notes are on the crystal's structure and ground state.", "Learned potentials relaxed some other structures of this formula and put them higher, and DFT didn't calculate them, so one may still be lower."]}, "run_times": {"this_property": ["HSE06 single point with band energies (10 atoms, 4×4×4 k-mesh, bands at 1 k-point, spin-polarised): 84 s on 16 vCPUs (Intel Xeon).", "r²SCAN+U single point with independent-particle optics, 2 runs (10 atoms, 7×7×7 k-mesh, spin-polarised): 42 s (1 k-point for the optics, 25 empty bands) and 12 min (37 empty bands) on 4 vCPUs (AMD EPYC).", "Together these used 73 vCPU-minutes."]}}